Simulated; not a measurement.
{"formula": "V2Ni3Ga", "space_group": "Cmmm", "property": "relaxed structure and formation energy", "method": {"name": "r²SCAN", "program": "dft", "known_error": "On magnetic metals in our tests, it missed measured formation enthalpies by 0.08 eV per atom and volumes by 2% on average. Its competing phases and elements may have used any of our builds. Put on one zero, their energies agreed within 0.13 meV per atom in nine of ten, but about one magnetic run in fifty ended in another state."}, "notes": ["A learned potential took the relaxation's first steps, and DFT finished it. No distortion of lower symmetry was looked for, except any that an order of spins or orbitals brings, so the crystal may be unstable against one.", "The hull is built from a list of measured and predicted phases of these elements, in the same method. Most of those were relaxed by a learned potential and then loosely by DFT, which in a few left the potential's cell as it was.", "In our tests the cohesive energies of 22 transition metals missed by 0.4 eV per atom on average, and a compound carries its elements' errors in proportion.", "The states at the Fermi level are averaged over about 0.1 eV.", "A label such as Ni1 counts that element's sites, in the structure's order.", "The formation energy is relative to bcc V, ferromagnetic fcc Ni and α-Ga.", "Our list of phases has no other structure of this formula, so none was compared.", "r²SCAN can give a metal moments that are too large, or that the real one lacks, and can choose the wrong order."], "values": {"formation_energy_eV_per_atom": -0.217, "energy_above_hull_meV_per_atom": 69, "cohesive_energy_eV_per_atom": 4.57, "band_gap_eV": 0.0, "states_at_fermi_level_per_eV_per_atom": 0.62, "unenhanced_sommerfeld_coefficient_mJ_per_K2_per_mol_of_atoms": 1.47, "density_g_per_cm3": 7.95, "volume_Å3_per_atom": 12.11, "magnetic_order": "ferromagnetic", "kind_of_order_is_decided_in_this_method": true, "net_moment_μB_per_formula_unit": 4.32, "dimensions_of_bonding": 3, "is_polar": false, "nearest_neighbours_Å": {"V–Ni": 2.49, "Ni–Ga": 2.54}, "neighbours": {"V": "8 Ni (2 at 2.49, 2 at 2.55 and 4 at 2.56 Å), 2 V at 2.62 Å and 2 Ga at 2.69 Å [cuboctahedron]", "Ni1": "4 V at 2.55 Å, 4 Ga at 2.56 Å and 4 Ni at 2.67 Å [cuboctahedron]", "Ni2": "6 V (2 at 2.49 and 4 at 2.56 Å), 2 Ga at 2.54 Å and 4 Ni (2 at 2.65 and 2 at 2.67 Å) [cuboctahedron]", "Ga": "8 Ni (4 at 2.54 and 4 at 2.56 Å) and 4 V at 2.69 Å [cuboctahedron]"}, "shortest_distances_of_other_pairs_Å": {"Ga–Ga": 3.41}, "lowest_mixture_of_other_formulas": [{"formula": "VNi2", "space_group": "Immm", "share_of_atoms": 0.5, "formation_energy_eV_per_atom": -0.226, "structure_is_from": "the Materials Project"}, {"formula": "VNiGa", "space_group": "P6_3/mmc", "share_of_atoms": 0.5, "formation_energy_eV_per_atom": -0.346, "structure_is_from": "Alexandria"}], "energy_above_that_mixture_meV_per_atom": 69}, "structure": {"cell": {"a": 3.811, "b": 11.184, "c": 3.409}, "sites": [["V", "4i", 0, 0.3305, 0], ["Ni", "2c", 0.5, 0, 0.5], ["Ni", "4j", 0, 0.1678, 0.5], ["Ga", "2a", 0, 0, 0]], "relaxed_in": "r²SCAN", "before_relaxation": {"source": "a calculated one from the Alexandria database", "space_group": "Cmmm", "cell": {"a": 3.578, "b": 11.147, "c": 3.671}, "sites": [["V", "4i", 0, 0.3281, 0], ["Ni", "2c", 0.5, 0, 0.5], ["Ni", "4j", 0, 0.1695, 0.5], ["Ga", "2a", 0, 0, 0]]}}, "run_times": {"relaxation_and_ground_state": ["The learned potential PET-OMat, first guess at the structure, which DFT may not use (6 atoms): 8 s on 4 vCPUs (AMD EPYC).", "r²SCAN single point, 27 runs: from 10 s (6 atoms, 448 k-points, light settings) to 72 s (12 atoms, 240 k-points, spin-polarised, light settings) on 4 vCPUs, summing to 12 min.", "r²SCAN single point, 16 runs (spin-polarised): from 8 s (12 atoms, 288 k-points, light settings) to 30 s (24 atoms, 300 k-points) on 16 vCPUs (AMD EPYC), summing to 4.0 min.", "r²SCAN relaxation, 8 runs (spin-polarised): from 7 s (6 atoms, 540 k-points, 2 steps) to 43 s (24 atoms, 144 k-points, 8 steps) on 16 vCPUs (AMD EPYC), summing to 2.7 min.", "r²SCAN single point with band energies (6 atoms, 1,536 k-points, bands at 485 k-points, spin-polarised): 20 s on 16 vCPUs (AMD EPYC).", "Together these used 2.7 vCPU-hours."]}}